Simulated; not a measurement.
{"formula": "LaCuGaAl2", "space_group": "Imm2", "property": "electric field gradients and quadrupole couplings", "method": {"name": "r²SCAN", "program": "dft", "known_error": "In our tests on 74 crystals, 83 quadrupole couplings of various elements lay typically 10% from the measured ones, and within 25% four times in five, though small ones can be far off."}, "notes": ["The gradients are for atoms at rest. Vzz is the tensor's principal value of largest size. A coupling is the size of eQVzz/h, for the isotope's tabulated quadrupole moment Q (Stone, IAEA, INDC(NDS)-0833, 2021). A site's number counts its element's sites in the structure's order.", "At La, Ga, Al1 and Al2, a coarser mesh of k-points may change the gradient by up to a quarter, or by 0.04 × 10²¹ V/m² where it is small."], "caution": "Some of these results are doubtful; see the notes after them.", "structure": {"cell": {"a": 4.269, "b": 4.299, "c": 10.56}, "sites": [["La", "2a", 0, 0, 0], ["Cu", "2a", 0, 0, 0.3679], ["Ga", "2b", 0, 0.5, 0.2504], ["Al", "2a", 0, 0, 0.5978], ["Al", "2b", 0, 0.5, 0.752]], "relaxed_in": "r²SCAN", "starting_structure": "a calculated one from the Alexandria database"}, "values": {"sites": {"La": {"Vzz_1e21_V_per_m2": 6.05, "asymmetry": 0.07, "isotope": "139La", "quadrupole_coupling_size_MHz": 30.2, "highest_NQR_line_MHz": 6.46}, "Cu": {"Vzz_1e21_V_per_m2": -0.28, "asymmetry": 0.36, "Vzz_axis": "along b", "isotope": "63Cu", "quadrupole_coupling_size_MHz": 1.51, "highest_NQR_line_MHz": 0.772}, "Ga": {"Vzz_1e21_V_per_m2": 5.01, "asymmetry": 0.98, "isotope": "69Ga", "quadrupole_coupling_size_MHz": 20.7, "highest_NQR_line_MHz": 11.9}, "Al1": {"Vzz_1e21_V_per_m2": 0.71, "asymmetry": 0.53, "isotope": "27Al", "quadrupole_coupling_size_MHz": 2.53, "highest_NQR_line_MHz": 0.723}, "Al2": {"Vzz_1e21_V_per_m2": -2.21, "asymmetry": 0.88, "isotope": "27Al", "quadrupole_coupling_size_MHz": 7.83, "highest_NQR_line_MHz": 2.11}}}, "ground_state": {"method": "r²SCAN", "program": "dft", "energy_above_hull_meV_per_atom": 33, "magnetic_order": "none"}, "notes_on_the_results": {"notes": ["At Cu, a coarser mesh of k-points changes the gradient by 16%.", "By Löwdin's projections, Cu's d orbitals hold 9.68 electrons, and dxy + dx²−y² − (dxz + dyz)/2 − dz² is 0.00, with z along the axis of Vzz. These counts move charge from anions to cations, so they compare only between sites with like neighbours, and to about 0.03 electron. A positive imbalance makes Vzz more positive, but uneven p orbitals, which aren't counted, often outweigh it.", "Where the asymmetry is near 1, Vzz's sign and axis say little."]}, "run_times": {"this_property": ["r²SCAN single point with electric field gradients (5 atoms, 4,000 k-points): 23 s on 16 vCPUs (AMD EPYC).", "r²SCAN single point with electric field gradients (5 atoms, 1,944 k-points): 39 s on 4 vCPUs (AMD EPYC).", "r²SCAN single point (5 atoms, 864 k-points): 27 s on 4 vCPUs (AMD EPYC).", "Together these used 11 vCPU-minutes."]}}